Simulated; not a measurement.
{"formula": "WCo3", "space_group": "P6_3/mmc", "property": "vacancy", "of": {"defect": "W vacancy", "charge": 0}, "method": {"name": "r²SCAN supercell, relaxed in a fixed cell", "program": "dft", "known_error": "In 25 pure metals the vacancy's energy was 0.3 eV from the measured one on average and up to 1.1 eV off; no alloy or metallic compound was checked, and of magnetic compounds only two oxides, whose O vacancies were 0.3 and 0.9 eV too high."}, "notes": ["It is in an antiferromagnetic supercell of 64 atoms that repeats every 9.7 Å.", "The values leave out spin–orbit coupling.", "The remaining notes are on the crystal's structure and ground state.", "r²SCAN puts the magnetic metals Cr, Fe and Co too low in energy beside many of their compounds, so one that has been made can seem unstable, most of all where that element is among its competing phases.", "A non-collinear magnetic order, of which none was calculated, may be lower.", "r²SCAN can give a metal moments that are too large, or that the real one lacks, and can choose the wrong order."], "caution": "Some of these results are doubtful; see the notes after them.", "values": {"formation_energy_with_its_atom_put_in_its_element_eV": 3.21, "the_same_with_no_atom_moved_eV": 3.44, "element_as": "bcc W (space group Im-3m)", "change_of_net_moment_muB": 3.6}, "structure": {"cell": {"a": 5.071, "c": 4.131}, "sites": [["W", "2c", "1/3", "2/3", 0.25], ["Co", "6h", 0.8373, 0.6746, 0.25]], "relaxed_in": "r²SCAN", "starting_structure": "a measured one from the Crystallography Open Database"}, "ground_state": {"method": "r²SCAN", "program": "dft", "energy_above_hull_meV_per_atom": 88, "magnetic_order": "antiferromagnetic"}, "notes_on_the_results": {"notes": ["Relaxing moves the nearest atoms: 12 Co by between 0.11 Å inwards and 0.01 Å outwards.", "A learned potential (PET-OMat) gave DFT its first guess, and found no other low minimum by pushing the atoms around this vacancy.", "The crystal lies above a mixture that has elemental W, so W's chemical potential in it may be above the element's, which would raise the energy by as much.", "The remaining notes are on the crystal's structure and ground state.", "In its magnetic order, a distortion strains the crystal by up to 0.6% and shifts atoms by up to 0.01 Å, which is averaged out in the structure that is given."]}, "run_times": {"this_property": ["The learned potential PET-OMat, relaxations of a supercell with a vacancy (63 atoms, 1 defect position): 24 s on 16 vCPUs (AMD EPYC).", "r²SCAN relaxation in a fixed cell, 2 runs (3×3×3 k-mesh, spin-polarised): 3.0 min (64 atoms, 4 steps) and 4.0 min (63 atoms, 6 steps) on 16 vCPUs (AMD EPYC).", "r²SCAN single point, 2 runs (spin-polarised): 29 s (16 atoms, 864 k-points) and 1.9 min (63 atoms, 3×3×3 k-mesh) on 16 vCPUs (AMD EPYC).", "r²SCAN single point (16 atoms, 108 k-points, spin-polarised): 18 s on 4 vCPUs (AMD EPYC).", "r²SCAN single point (63 atoms, 6×6×6 k-mesh, spin-polarised): 6.1 min on 32 vCPUs (AMD EPYC).", "Together these used 5.8 vCPU-hours.", "Its runs, timed or not, include those on the perfect crystal, but not any shared ones behind its element's energy."]}}